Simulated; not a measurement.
{"formula": "CaNb2O6", "space_group": "Pbcn", "property": "refractive index and optical absorption", "method": {"name": "r²SCAN by independent particles, moved to HSE06's gap, without excitons, local fields, phonons or spin–orbit coupling", "program": "dft", "known_error": "In our tests on 54 crystals with direct gaps over 1.2 eV, it missed the refractive index measured below the gap by 3% on average, while Abbe numbers were about a quarter too high, and absorption near the edge was often only half the measured."}, "notes": ["The onsets share the error of HSE06's gap. In our tests on 35 oxides of early transition metals to which it gave over 4 eV, HSE06's gap was always wider than the measured one, mostly an edge of absorption, by 1.0 eV on average.", "The remaining notes are on the crystal's structure and ground state.", "In a wide-gap oxide of Ti, V, Nb, Ta, Mo or W, the gap in r²SCAN is typically 0 to 15% below the measured edge of absorption, by our tests."], "values": {"refractive_index_at_long_wavelengths": 2.1, "electronic_permittivity": 4.39, "refractive_index_at_589_nm": 2.15, "refractive_index_at_589_nm_by_polarisation": {"along a": 2.18, "along b": 2.11, "along c": 2.15}, "birefringence_at_long_wavelengths": 0.069, "birefringence_at_589_nm": 0.076, "abbe_number": 31, "onset_of_direct_absorption_at_1_per_μm_eV": 5.45, "onset_above_band_gap_eV": 0.11, "onset_of_direct_absorption_at_10_per_μm_eV": 5.5, "direct_absorption_at_589_nm_per_μm": 0, "efficiency_of_an_ideal_solar_cell_0.5_μm_thick_by_direct_absorption_percent": 0.0}, "measured": ["The measured refractive index is 2.07, for visible light polarised along a, from the other indices and optic angle, on a single crystal (Rowland et al., Mines Branch Research Report R 48, 1959). In this crystal's measurements the axes have been renamed where needed, so that a, b and c should be those of about 14.93, 5.75 and 5.20 Å. The papers and the calculated cell may name them otherwise.", "The measured refractive index is 2.1, for visible light polarised along b, by the immersion method, on a single crystal (Rowland et al., Mines Branch Research Report R 48, 1959). In this crystal's measurements the axes have been renamed where needed, so that a, b and c should be those of about 14.93, 5.75 and 5.20 Å. The papers and the calculated cell may name them otherwise.", "The measured refractive index is 2.19, for visible light polarised along c, by the immersion method, on a single crystal (Rowland et al., Mines Branch Research Report R 48, 1959). In this crystal's measurements the axes have been renamed where needed, so that a, b and c should be those of about 14.93, 5.75 and 5.20 Å. The papers and the calculated cell may name them otherwise.", "The exciton's binding lowers it too, and only some calculations include that. It can lie above a calculated one where the gap is indirect or forbidden, or where it is read from a Tauc plot, which depends on the kind of transition that is assumed.", "An index that is measured with visible or near-infrared light lies above its long-wavelength limit, and the more so the nearer the light is to the gap.", "Measured: refractive index 2.07 (fersmite, at 589 nm, least principal value, natural mineral, about 6 wt% rare-earth oxides and 2 wt% TiO2).", "Measured: refractive index 2.18 (fersmite, single crystal, greatest principal value).", "Measured: refractive index 2.1 (fersmite, single crystal, middle principal value)."], "structure": {"cell": {"a": 15.001, "b": 5.784, "c": 5.218}, "sites": [["Ca", "4c", 0, 0.2221, 0.25], ["Nb", "8d", 0.1651, 0.3138, 0.7009], ["O", "8d", 0.0884, 0.0986, 0.5954], ["O", "8d", 0.0997, 0.4304, 0.9916], ["O", "8d", 0.243, 0.3599, 0.3766]], "relaxed_in": "r²SCAN", "starting_structure": "a measured one from the Crystallography Open Database"}, "ground_state": {"method": "r²SCAN", "program": "dft", "energy_above_hull_meV_per_atom": 0, "magnetic_order": "none"}, "notes_on_the_results": {"notes": ["Every transition is moved up by 1.11 eV, which makes the least direct gap 5.43 eV, as in HSE06. The band gap in HSE06 is 5.34 eV, and without phonons nothing is absorbed between the two.", "The transition across r²SCAN's least direct gap, at Γ, is weak: its Kane energy 2|p|²/m is 0.53 eV, as a mean over polarisations (0.10 along a, 0.00 along b and 1.5 along c). That is summed over the 3 transitions within about 0.03 eV of the lowest. The first transition at that point whose mean Kane energy is 1 eV or more lies 0.28 eV higher. But absorption is strong just above that gap, so the transition across the least direct gap doesn't describe the edge.", "The polarisations' onsets lie close together: their spread, from where one reaches 1 per μm to where all do, is 0.03 eV.", "Up to 12 eV, the mean ε₂, smoothed, has peaks of 7.8 at 6.8 eV and 5.7 at 10.1 eV."]}, "run_times": {"this_property": ["HSE06 single point with band energies (36 atoms, 12 k-points, bands at 1 k-point): 2.6 min on 16 vCPUs (AMD EPYC).", "r²SCAN single point with independent-particle optics, 2 runs (36 atoms, 40 k-points): 87 s (1 k-point for the optics, 120 empty bands) and 12 min (161 empty bands) on 4 vCPUs (AMD EPYC).", "Together these used 94 vCPU-minutes."]}}